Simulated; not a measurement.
{"formula": "Nb3Br8", "space_group": "R-3m", "property": "the optical frequencies, with the atoms that move in each", "method": {"name": "lattice dynamics at Γ, starting from the crystal as relaxed in BLYP", "program": "our DFT code", "run_in": "BLYP", "as_run": ["Our DFT code calculated the vibrations at Γ by perturbation theory in BLYP, for the relaxed crystal, in its magnetic order."], "in_general": "The harmonic frequencies at the zone centre of the primitive cell are calculated in the ground state's own method and magnetic order, for a metal or an insulator. They leave out the longitudinal shift, anharmonicity and the rest of the zone, so they can't show that a crystal is stable. Against 15 or more crystals' measurements, r²SCAN's and HSE06's highest frequency was typically 2 or 3% off, more if soft. Our DFT code gives the force constants, or VASP the forces on displaced atoms, from which our own scripts take them. The scripts impose the crystal's symmetry and the acoustic sum rule, and find the modes."}, "notes": ["Our DFT code calculated the vibrations at Γ by perturbation theory in BLYP, for the relaxed crystal, in its magnetic order."], "caution": "Some of these results are doubtful; see the notes after them.", "structure": {"cell": {"a": 7.323, "c": 72.672}, "sites": [["Nb", "18h", 0.1338, 0.8662, 0.4134], ["Br", "6c", 0, 0, 0.2335], ["Br", "6c", 0, 0, 0.3856], ["Br", "18h", 0.1658, 0.8342, 0.9398], ["Br", "18h", 0.1636, 0.8364, 0.562]], "relaxed_in": "BLYP", "starting_structure": "a measured one from the Crystallography Open Database"}, "values": {"lowest_optical_vibration_at_Γ_in_cm⁻¹": 0, "highest_vibration_at_Γ_without_the_longitudinal_shift_in_cm⁻¹": 278}, "notes_on_the_results": {"notes": ["Optical vibrations at Γ in cm⁻¹, each with the element that has the largest share of its kinetic energy: 0 (70% Br), 0 (×2, 70% Br), 59 (×2, 99% Br), 59 (×2, 99% Br), 75 (×2, 89% Br), 75 (×2, 89% Br), 82 (73% Br), 82 (73% Br), 102 (×2, 91% Br), 102 (×2, 91% Br), 105 (97% Br), 105 (97% Br), 111 (99% Br), 111 (99% Br), 114 (×2, 85% Br), 114 (×2, 85% Br), 115 (98% Br), 115 (98% Br), 123 (93% Br), 123 (93% Br), 130 (×2, 92% Br), 130 (×2, 92% Br), 137 (×2, 86% Br), 137 (×2, 86% Br), 152 (97% Br), 152 (97% Br), 153 (×2, 87% Br), 153 (×2, 87% Br), 174 (×2, 53% Nb), 174 (×2, 53% Nb), 175 (86% Br), 175 (86% Br), 188 (×2, 71% Nb), 217 (×2, 76% Nb), 217 (×2, 76% Nb), 243 (82% Nb), 244 (82% Nb), 250 (×2, 69% Nb), 250 (×2, 69% Nb), 277 (60% Nb), 278 (60% Nb). In a polar crystal these are the transverse frequencies.", "The lowest frequency is too near zero to tell whether the crystal would distort, since for such a vibration a real one under 20 cm⁻¹ can't be told from an imaginary one.", "With an imaginary vibration, no element's frequency in step with its copies is given, nor the root mean square of all."], "on_the_method": {"caveats": ["The lowest frequency is too near zero to tell whether the crystal would distort, since for such a vibration a real one under 20 cm⁻¹ can't be told from an imaginary one.", "Its layers, chains or molecules are all but unbound in this functional, so its volume probably depends on where the relaxation stopped."]}}, "run_times": {"this_calculation": ["Our DFT code, BLYP DFPT Γ-point phonons with their ground state (22 atoms, 49 k-points, spin-polarised, cell with vacuum): 3.7 h on 16 vCPUs (Intel Xeon).", "Our DFT code, BLYP DFPT Γ-point phonons with their ground state (22 atoms, 128 k-points, spin-polarised, cell with vacuum): 2.3 h on 32 vCPUs (AMD EPYC).", "Together these used 131 vCPU-hours."]}}